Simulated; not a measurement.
{"material": "amorphous Si₈₂B₁₈ oxynitride with 31% N", "nominal_atomic_percent": {"B": 6.78, "N": 19.32, "O": 43.0, "Si": 30.9}, "how_its_cells_were_made": "The learned potential PET-MAD-S 1.6 cooled 6 melts of about 98 atoms (starting temperature 4200 to 4400 K) at 120 K/ps, with its pressure corrected to DFT's, to 45% of their starting temperature, and then to 300 K in a few ps. VASP, in r²SCAN+rVV10 without spin, then relaxed each glass's atoms and volume at 0 K. Springs kept the hot anions from pairing. So fast a quench leaves more disorder than a real glass has, and the composition may really crystallise or unmix.", "caution": "Some of these results are doubtful; see the notes after them.", "cell": "Number 6 of 6. One cell's values scatter about the glass's.", "atoms_in_the_cell": {"B": 7, "N": 19, "O": 42, "Si": 30}, "structure": {"method": "A learned potential's quench, last relaxed in r²SCAN+rVV10 by our DFT code.", "cubic_cell_side_angstrom": 11.041, "positions_angstrom": {"B": [[10.33, 2.97, 1.82], [8.78, 10.69, 9.7], [10.55, 7.61, 6.8], [6.98, 0.1, 0.37], [2.0, 9.79, 1.2], [8.31, 0.05, 5.88], [5.04, 6.93, 2.46]], "N": [[5.24, 8.4, 6.46], [7.36, 4.3, 8.33], [3.75, 7.51, 2.72], [10.15, 0.13, 9.77], [8.04, 0.51, 10.61], [10.34, 4.16, 2.57], [10.36, 6.76, 5.67], [6.26, 7.2, 3.26], [6.6, 0.79, 1.55], [9.54, 0.41, 5.73], [0.88, 7.5, 7.19], [2.92, 9.22, 6.68], [1.9, 9.21, 2.58], [7.33, 7.19, 8.09], [6.24, 1.25, 3.85], [8.16, 5.41, 4.27], [3.46, 9.84, 0.93], [1.54, 1.28, 9.78], [10.17, 1.89, 1.16]], "O": [[5.44, 3.15, 1.73], [9.29, 2.88, 9.88], [4.52, 0.35, 10.26], [4.56, 0.21, 5.65], [7.03, 10.98, 6.05], [1.05, 4.83, 6.06], [7.52, 5.86, 10.46], [7.82, 3.23, 2.72], [5.23, 5.93, 1.49], [3.04, 6.38, 6.03], [1.71, 3.68, 8.35], [4.64, 8.37, 10.18], [3.11, 3.48, 10.44], [5.32, 4.72, 3.74], [9.05, 7.72, 3.35], [4.84, 10.05, 3.2], [1.49, 7.12, 4.36], [9.69, 8.46, 7.43], [8.12, 9.77, 8.93], [7.38, 9.7, 3.03], [6.28, 9.93, 0.23], [6.09, 6.02, 5.87], [9.28, 7.67, 9.92], [10.23, 4.52, 7.98], [5.01, 10.64, 8.01], [3.04, 6.14, 10.7], [0.99, 10.16, 0.41], [0.97, 6.6, 1.99], [7.86, 7.85, 5.54], [0.95, 4.62, 0.45], [9.73, 6.02, 0.82], [6.12, 2.49, 6.24], [1.32, 9.62, 9.0], [0.07, 2.46, 6.69], [6.27, 1.79, 8.72], [3.18, 7.47, 8.37], [3.19, 4.48, 1.83], [7.83, 7.87, 1.11], [8.56, 2.47, 7.35], [5.18, 5.94, 9.14], [3.74, 2.04, 8.36], [9.33, 3.03, 4.85]], "Si": [[4.04, 6.95, 9.72], [0.57, 3.91, 7.27], [4.77, 4.53, 2.19], [4.45, 9.97, 6.67], [3.72, 7.64, 6.67], [1.24, 6.45, 5.81], [9.51, 1.46, 10.73], [4.7, 9.88, 10.85], [6.65, 7.42, 6.51], [0.8, 10.9, 9.97], [5.91, 1.07, 5.45], [8.91, 4.02, 3.63], [8.6, 8.26, 8.58], [2.58, 4.68, 0.31], [4.85, 0.99, 8.83], [8.99, 3.68, 8.54], [6.58, 2.23, 2.45], [6.23, 10.83, 2.88], [9.72, 2.03, 6.04], [6.81, 5.82, 9.01], [6.45, 5.79, 4.27], [11.04, 5.41, 1.5], [1.95, 7.52, 2.9], [8.99, 6.91, 4.77], [8.59, 6.88, 0.11], [3.65, 9.22, 2.5], [2.43, 2.52, 9.27], [6.86, 2.81, 7.64], [1.85, 8.66, 7.89], [7.62, 8.13, 2.7]]}}, "density": {"method": "The volume that VASP's r²SCAN+rVV10 gave after the learned potential's quench.", "known_error": "It was 4% from the measured density (root mean square) in 45 oxide glasses and dense films.", "g_per_cm3": 2.29}, "thermal_conductivity": {"method": "Calculated by the harmonic theory of Allen and Feldman, in r²SCAN+rVV10 without spin, by our plane-wave PAW DFT code. That relaxed the cell's atoms again at its volume, to 0.003 eV/Å, and found its force constants by perturbation theory, at 500 eV and Γ. They were interpolated to 4×4×4 wavevectors, with the long-ranged forces of the Born charges. A mode's diffusivity sums its couplings to the others by the heat flux, and we gave that sum's delta function a Gaussian's standard deviation of 1.7 meV, which is four spacings of the lower half of the modes. The modes have Bose–Einstein statistics, and the structure is frozen at every temperature. Anharmonicity, the long free paths of sound waves, any electrons' heat and a film's interfaces are left out.", "known_error": "It usually reads low, and it failed its check on films. For about 55 bulk oxide glasses at room temperature, it gave a median 0.8 of the measured value, and 0.65 to 1.1 for eight in ten. About a quarter of those were measured as diffusivities, which we multiplied by our own heat capacities. For 19 oxide and nitride films the median was 0.8 too, but that range was 0.5 to 1.6, and it predicted the changes between one laboratory's films no better than assuming none. In–Zn and In–Ga–Zn oxides read 0.45 to 0.75, and no oxide of Hf or Zr could be checked. Other temperatures are nearly unchecked, and the cold values can be much lower still, as Si₃N₄'s was at 100 K.", "at_300_k_w_per_m_k": 0.953, "along_x_y_and_z_at_300_k_w_per_m_k": [1.03, 0.961, 0.872], "by_temperature_w_per_m_k": {"100 K": 0.426, "150 K": 0.624, "200 K": 0.768, "250 K": 0.873, "300 K": 0.953, "400 K": 1.06, "500 K": 1.13, "600 K": 1.18}}, "dielectric_response": {"method": "Perturbation theory in r²SCAN+rVV10 by our DFT code, on a shifted 2×2×2 mesh, with the ions' part from the harmonic modes at Γ. One soft mode can dominate that part in a cell.", "known_error": "These weren't themselves checked against measurements. In 356 oxide cells both constants were a median 2% above those of a method in VASP, whose static constant erred by about 25% against measured oxides. That one was 1.6 to 1.8 times too high for five of nine films with much La or Zr, and only 0.4 to 0.6 of the four highest measured constants, those of Nb₂O₅, SrTa₂O₆, LaLuO₃ and a bismuth borate.", "electronic_dielectric_constant": 2.55, "static_dielectric_constant": 4.7, "mean_born_charges_e": {"B": 1.88, "N": -1.97, "O": -1.72, "Si": 3.21}}, "notes_on_the_results": {"caution": ["In this cell, as last relaxed in r²SCAN+rVV10 by our DFT code, boron has only two neighbours within 2 Å at 2 of 7 sites. The learned potential's fast quench often leaves such atoms, which a real glass needn't have. In r²SCAN+rVV10, cells with them typically have a harmonic mode at 1,800 to 2,100 cm⁻¹, which cells without them lack."]}, "run_times": ["r²SCAN+rVV10 relaxation, perturbation theory with a field and Allen–Feldman sums in our DFT code (98 atoms): 428 s on 16 vCPUs (AMD EPYC)."]}